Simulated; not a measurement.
{"property": "formation energy and charge levels of a defect in a 2D semiconductor or insulator", "host": "monolayer ZrSe₂ (1T)", "formula": "ZrSe2", "defect": "an adatom of Cs", "symbol": "Cs_ad", "series": ["Adatoms on monolayer ZrSe₂, with what is put in changing", "Monolayers with Cs as an adatom, with the host changing"], "method": "Plane-wave PAW DFT in our DFT code, on a free-standing monolayer that repeats only in its plane, with no symmetry and no vibrations. r²SCAN+rVV10 made 73 rough relaxations in a cell of 36 sites at one k-point, from different sites, remade bonds, random moves and net spins, and from the lowest neutral shapes among 120 relaxations in a learned potential. The search had no starts from the learned potential PET-MAD. In 3,051 other cases its starts gave a neutral form over 0.1 eV (4% of a typical gap) below the other first starts' in 1.0%, and such a form of another defect in 2.4%. That test covered only neutral states. r²SCAN+rVV10 relaxed the lowest few at each charge in the main cell of 108 sites at Γ, and HSE06, which has no dispersion here, relaxed the lowest few of those, and each charge's shape at the next. r²SCAN+rVV10 also tried HSE06's lowest. rev-vdW-DF2 relaxed only r²SCAN+rVV10's lowest, or failing that HSE06's. Each of these three functionals has its own lattice, which is held. Forces were brought under 0.025 eV/Å. The charges from −2 to +2 were tried. The screened hybrid is a single point on HSE06's structure. It is r²SCAN with a share of exact exchange that follows the sheet's calculated screening, from 7% at short range to 100% at long range. Spin–orbit coupling is only in the values that name it, which are single points with any moment along the normal. Each listed charge's lowest state in the main cell was tested by our DFT code's search for lower electronic states. A charged cell is corrected to a lone defect by our own form of the dielectric-slab correction (after Komsa and others, Phys. Rev. X 4, 031044), with r²SCAN+rVV10's static polarisabilities and the far atoms' potentials.", "lab_check_and_known_error": "This kind missed its lab check for levels, sites and ionisation energies, and passed it for the type of doping. The levels were measured by tunnelling in Mo and W dichalcogenides on substrates, while these sheets are free, and are themselves uncertain by 0.1 to 0.35 eV. With spin–orbit shifts added, HSE06's one-electron levels missed 21 measured depths by 0.30 eV on average (14% of the gap, against a mark of 10%), mostly by being shallower, and ordered 87% of clearly different pairs rightly. Its charge transition levels missed 12 by 0.29 eV (15%), the screened hybrid's by 0.27 (14%), and both ordered only 55% rightly. HSE06 had the measured type of doping in 24 of 26 cases, and the site, shape or spin in 10 of 14, some of them measured on thicker crystals, and two hosts' ionisation energies missed by 3% on average. Before doubtful measurements were set aside those were 25 of 29, 10 of 15 and, for three hosts, 6%. No formation energy was checked against a measurement. In r²SCAN+rVV10, and mostly in Mo and W dichalcogenides, a cell about twice as large moved formation energies and levels by 0.02 eV on average (under 1% of the mean energy or gap), though a shallow carrier's can move by 0.2. In that functional VASP repeated 49 formation energies to 0.02 eV on average (0.7% of their mean size), and 99 levels to under 0.01 eV (0.3% of the gap). In 59 cases from across this kind, a search with three times the starts found an HSE06 state that was over 0.1 eV lower (4% of a typical gap) at 10 of 195 charges, by up to 0.85 eV, though at none in a Mo or W dichalcogenide.", "definitions": "A defect counts as named while its guests stay near their sites and no other atom leaves its own by most of a bond. Other defects of the same atoms, such as swaps, weren't searched in full. Charge transition levels are thermodynamic, between the lowest shapes and spins found at each charge, and include the weakly screened energy of charging a sheet in vacuum. Of the band gaps, only the screened hybrid's and G₀W₀'s have that energy too, so a level just beyond another method's edge (a negative depth) can be inside a free sheet's gap. The screened hybrid's depths can be a few tenths of an eV too large, as its gap is mostly wider than G₀W₀'s and lacks spin–orbit coupling. A substrate or a dielectric would narrow the gap, and make donors and acceptors shallower. A carrier spreads over the cell if its mean weight on the outer half of the atoms is over 60% of that on all. A charge that is only such a carrier isn't counted, and a method that doesn't hold a charge has no value for its levels. A defect that is positive at mid-gap acts as a donor, and one that is negative as an acceptor, while a neutral one may still be a deep trap. There two charges are given where a level lies within 0.1 eV, and a neutral defect's spread carrier counts as given up. The screening length is 2π times the in-plane polarisability. One-electron levels are Kohn–Sham eigenvalues above that method's valence band, aligned by the far atoms with no charge correction. They're among the ten bands on either side of the last filled one, less those that spread over the cell. Without spin or spin–orbit coupling each holds two electrons. HSE06's solid reservoirs have r²SCAN+rVV10's cells, which are scaled to its own minimum unless they hold layers, chains or molecules. In a limit that is rich in one of the host's elements, the monolayer sets the other's, and no further compound is considered. A method in which the monolayer is unstable against its elements has no such limits. Heights count from the bent sheet, and nearest atoms are in Å from the defect's middle, with z along the normal. Moments are Hirshfeld's. A small v is a vacancy.", "notes": ["At the charge +2 the whole cell distorted or no run ended, so it has no value.", "At the charge -1, r²SCAN+rVV10 didn't hold a further electron at the defect.", "At the charge -2, r²SCAN+rVV10 didn't hold a further electron at the defect."], "host_values": {"lattice_constants_Å": {"HSE06": [3.792], "r²SCAN+rVV10": [3.793], "rev-vdW-DF2": [3.777]}, "bonds_in_HSE06_Å": {"Zr–Se": [2.69]}, "band_gap_eV": {"HSE06": 1.21, "screened hybrid": 1.82, "r²SCAN+rVV10": 0.84, "rev-vdW-DF2": 0.46, "r²SCAN+rVV10 with spin–orbit coupling": 0.69, "G₀W₀ from r²SCAN, on HSE06's structure": 1.74}, "valence_band_from_the_vacuum_eV": {"HSE06": -6.18, "screened hybrid": -6.5, "r²SCAN+rVV10": -5.99, "rev-vdW-DF2": -5.76, "r²SCAN+rVV10 with spin–orbit coupling": -5.83}, "static_screening_length_in_r²SCAN+rVV10_Å": 169.1, "carriers_trapped_by_the_perfect_sheet": {"about": "In the same cells and methods, the sheet with no defect was searched for a pair of holes or of electrons that traps itself, from joined atoms and broken bonds, and in HSE06 for a single carrier, from a few distortions. A positive depth means that they are lower trapped than in the band, and a negative one that the state is metastable. No barrier to trapping was calculated, and none of this was checked against a measurement.", "states": [{"carriers": "two holes", "structure_in_HSE06": "Of the host's atoms, these have drawn together: Se–Se from 3.79 to 2.39 Å. Of the host's atoms, these have drawn apart: Se–Zr from 2.69 to 3.69 Å (×2). The sheet bends by 0.3 Å across the cell.", "transition": "(+2/0)", "above_the_valence_band_eV": {"HSE06": -0.48, "screened hybrid": -0.25, "r²SCAN+rVV10": -0.73}}]}, "formation_energy_eV_per_formula_unit": {"HSE06": -4.71, "r²SCAN+rVV10": -4.49, "rev-vdW-DF2": -3.9}}, "formation_energy_when_neutral_eV": {"caution": "Some of these results are doubtful; see the notes after them.", "from bcc Cs": {"HSE06": -2.09, "r²SCAN+rVV10": -2.43, "rev-vdW-DF2": -2.29}, "notes_on_the_results": {"caution": ["A carrier spreads over the cell, so this value depends on the cell's size. In r²SCAN+rVV10 it moves by +0.07 eV from Γ to the zone's boundary."]}}, "energy_released_as_the_free_neutral_atom_joins_the_sheet_eV": {"HSE06": 2.77, "r²SCAN+rVV10": 3.2, "rev-vdW-DF2": 2.99}, "charge_with_the_Fermi_level_at_mid_gap": {"HSE06": "+1", "screened hybrid": "+1", "r²SCAN+rVV10": "+1", "rev-vdW-DF2": "+1"}, "charges_stable_within_the_gap": {"HSE06": [1, 0], "screened hybrid": [1, 0]}, "charge_transition_levels": [{"transition": "(+1/0)", "caution": "Some of these results are doubtful; see the notes after them.", "from_the_vacuum_eV": {"HSE06": -5.18, "screened hybrid": -5.2, "r²SCAN+rVV10": -5.32, "rev-vdW-DF2": -5.47, "r²SCAN+rVV10 with spin–orbit coupling": -5.31}, "above_the_valence_band_eV": {"HSE06": 1.0, "screened hybrid": 1.29, "r²SCAN+rVV10": 0.67, "rev-vdW-DF2": 0.29, "r²SCAN+rVV10 with spin–orbit coupling": 0.52}, "below_the_conduction_band_eV": {"HSE06": 0.2, "screened hybrid": 0.53, "r²SCAN+rVV10": 0.17, "rev-vdW-DF2": 0.16, "r²SCAN+rVV10 with spin–orbit coupling": 0.17}, "notes_on_the_results": {"caution": ["A carrier spreads over the cell, so this is a shallow, band-like level whose depth is mostly set by the cell's size, above all in the screened hybrid. In r²SCAN+rVV10 it moves by +0.06 eV from Γ to the zone's boundary."]}}], "agreement_of_the_methods": "HSE06, r²SCAN+rVV10 and rev-vdW-DF2 agree on the sign of the formation energy from the elements, and span 0.34 eV, or 14% of the largest. HSE06, screened hybrid, r²SCAN+rVV10 and rev-vdW-DF2 agree on its charge at mid-gap. From the vacuum, the 4 functionals' (+1/0) levels span 0.29 eV, or 24% of HSE06's gap.", "states": [{"charge": 1, "method": "HSE06", "net_spin_μB": 0, "structure": "One Cs lies 2.90 Å beyond the sheet's outer plane of atoms, in line with a site of Se on the sheet's far side along the normal, with 3 Se at 3.63 Å and 3 Zr at 5.01 Å.", "Bader_charges_e": ["Cs +0.92"], "one_electron_levels_in_the_gap_eV": {"HSE06": [], "r²SCAN+rVV10 with spin–orbit coupling": []}, "charge_correction_eV": 0.74, "nearest_atoms": ["Cs 0.00 0.00 4.42", "Se 1.89 1.10 1.52", "Se 0.00 -2.18 1.52", "Se -1.90 1.10 1.52", "Zr 1.91 -1.10 -0.08", "Zr 0.00 2.21 -0.08", "Zr -1.92 -1.10 -0.08"], "next_states_found": [{"higher_by_eV": {"HSE06": 0.02}, "net_spin_μB": 0, "structure": "One Cs lies 2.95 Å beyond the sheet's outer plane of atoms, in line with a site of Zr along the normal, with 3 Se at 3.67 Å and 1 Zr at 4.58 Å."}]}, {"charge": 0, "method": "HSE06", "net_spin_μB": 1, "structure": "One Cs lies 2.75 Å beyond the sheet's outer plane of atoms, in line with a site of Se on the sheet's far side along the normal, with 3 Se at 3.52 Å and 3 Zr at 4.88 Å.", "Bader_charges_e": ["Cs +0.90"], "electrons_spread_over_the_cell": 1, "one_electron_levels_in_the_gap_eV": {"HSE06": [], "r²SCAN+rVV10 with spin–orbit coupling": []}, "nearest_atoms": ["Cs 0.00 0.00 4.25", "Se 1.89 1.09 1.49", "Se 0.00 -2.20 1.50", "Se -1.90 1.10 1.49", "Zr -1.92 -1.11 -0.09", "Zr 1.91 -1.11 -0.10", "Zr 0.00 2.21 -0.10"], "next_states_found": [{"higher_by_eV": {"HSE06": 0.02}, "net_spin_μB": 1, "structure": "One Cs lies 2.80 Å beyond the sheet's outer plane of atoms, in line with a site of Zr along the normal, with 3 Se at 3.55 Å and 1 Zr at 4.45 Å."}]}], "lowest_neutral_shapes_of_the_search": [{"method": "r²SCAN+rVV10, roughly, in the small cell", "above_the_lowest_eV": 0.0, "net_spin_μB": 1, "structure": "One Cs lies 2.66 Å beyond the sheet's outer plane of atoms, in line with a site of Se on the sheet's far side along the normal, with 3 Se at 3.45 and 3.48 (×2) Å and 3 Zr at 4.79 (×2) and 4.83 Å."}, {"method": "r²SCAN+rVV10, roughly, in the small cell", "above_the_lowest_eV": 0.03, "net_spin_μB": 1, "structure": "One Cs lies 2.72 Å beyond the sheet's outer plane of atoms, in line with a site of Zr along the normal, with 3 Se at 3.49 (×2) and 3.50 Å and 1 Zr at 4.38 Å."}], "run_times": ["r²SCAN+rVV10 single point in our DFT code (36 atoms): 15 s on 4 vCPUs (AMD EPYC).", "r²SCAN+rVV10 rough relaxations of the search, up to eight in turn, in our DFT code, 15 runs (37 atoms): 67 to 11,992 s each on 4 vCPUs (AMD EPYC 9755).", "relaxations with a learned potential, and not DFT (37 atoms): 2 s on one shared H100.", "r²SCAN+rVV10 single point in our DFT code, 4 runs (108 to 109 atoms): 42 to 315 s each on 16 vCPUs (AMD EPYC, AMD EPYC 9755).", "r²SCAN+rVV10 relaxation in our DFT code, 8 runs (109 atoms): 184 to 555 s each on 16 vCPUs (AMD EPYC 9755).", "HSE06 single point in our DFT code (108 atoms): 16 s on one H200.", "HSE06 relaxation in our DFT code, 4 runs (109 atoms): 13 to 28 s each on one H100.", "HSE06 search for a lower electronic state in our DFT code, 4 runs (109 atoms): 51 to 66 s each on one H100.", "r²SCAN+rVV10 search for a lower electronic state in our DFT code, 4 runs (109 atoms): 462 to 828 s each on 16 vCPUs (AMD EPYC 9755).", "screened hybrid single point in our DFT code (108 atoms): 32 s on one H200.", "screened hybrid single point with a search for a lower electronic state in our DFT code, 2 runs (109 atoms): 51 to 189 s each on one H100.", "rev-vdW-DF2 single point in our DFT code (108 atoms): 57 s on 16 vCPUs (AMD EPYC).", "rev-vdW-DF2 relaxation with a search for a lower electronic state in our DFT code, 2 runs (109 atoms): 177 to 327 s each on 16 vCPUs (AMD EPYC 9755).", "r²SCAN+rVV10 spin–orbit single point in our DFT code (108 atoms): 15 s on one H200.", "r²SCAN+rVV10 spin–orbit single point with a search for a lower electronic state in our DFT code, 2 runs (109 atoms): 24 to 53 s each on one H100."]}